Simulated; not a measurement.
{"formula": "ScAuSi", "space_group": "P6_3mc", "property": "relaxed structure and formation energy", "method": {"name": "r²SCAN", "program": "our DFT code", "known_error": "On alloys and other crystals with few anions or none in our tests, it missed measured formation enthalpies by 0.05 eV per atom and volumes by 1.5% on average. Its competing phases and elements may have used any of our builds. Put on one zero, their energies agreed within 0.13 meV per atom in nine of ten, but about one magnetic run in fifty ended in another state."}, "notes": ["A learned potential took the relaxation's first steps, and DFT finished it. No distortion of lower symmetry was looked for, except any that an order of spins or orbitals brings, so the crystal may be unstable against one.", "The values with spin–orbit coupling rest on a further run, with no atom moved. All the others leave it out. In our tests on six compounds, our DFT code and VASP differed by 0.01 eV per atom on average in the coupling's effect on the formation energy.", "The hull is built from a list of measured and predicted phases of these elements, in the same method. Most of those were relaxed by a learned potential and then loosely by DFT, which in a few left the potential's cell as it was.", "In our tests the cohesive energies of 22 transition metals missed by 0.4 eV per atom on average, and a compound carries its elements' errors in proportion.", "The states at the Fermi level are averaged over about 0.1 eV.", "The formation energy is relative to hcp Sc (ferromagnetic in r²SCAN, unlike the real metal; the moments lower that metal by about 40 meV per Sc atom), fcc Au and diamond Si."], "structure": {"cell": {"a": 4.251, "c": 6.818}, "sites": [["Sc", "2a", 0, 0, 0], ["Au", "2b", "1/3", "2/3", 0.2005], ["Si", "2b", "1/3", "2/3", 0.7956]], "relaxed_in": "r²SCAN", "before_relaxation": {"source": "a calculated one from the Open Quantum Materials Database", "space_group": "P6_3mc", "cell": {"a": 4.284, "c": 6.809}, "sites": [["Sc", "2a", 0, 0, 0], ["Au", "2b", "1/3", "2/3", 0.2014], ["Si", "2b", "1/3", "2/3", 0.7958]]}}, "values": {"formation_energy_eV_per_atom": -0.802, "energy_above_hull_meV_per_atom": 0, "cohesive_energy_eV_per_atom": 4.84, "band_gap_eV": 0.0, "states_at_fermi_level_per_eV_per_atom": 0.15, "unenhanced_sommerfeld_coefficient_mJ_per_K2_per_mol_of_atoms": 0.34, "density_g_per_cm3": 8.4, "volume_Å3_per_atom": 17.78, "magnetic_order": "none", "formation_energy_with_spin_orbit_eV_per_atom": -0.834, "band_gap_with_spin_orbit_eV": 0.0, "states_at_fermi_level_with_spin_orbit_per_eV_per_atom": 0.14, "dimensions_of_bonding": 3, "is_polar": true, "nearest_neighbours_Å": {"Au–Si": 2.54, "Sc–Au": 2.81}, "neighbours": {"Sc": "6 Au (3 at 2.81 and 3 at 3.19 Å), 6 Si (3 at 2.82 and 3 at 3.18 Å) and 2 Sc at 3.41 Å", "Au": "4 Si (3 at 2.54 and 1 at 2.76 Å) and 6 Sc (3 at 2.81 and 3 at 3.19 Å)", "Si": "4 Au (3 at 2.54 and 1 at 2.76 Å) and 6 Sc (3 at 2.82 and 3 at 3.18 Å)"}, "lowest_mixture_of_other_formulas": [{"formula": "Sc2AuSi2", "space_group": "P4/mbm", "share_of_atoms": 0.556, "formation_energy_eV_per_atom": -0.82, "structure_is_from": "OQMD"}, {"formula": "ScAu2", "space_group": "I4/mmm", "share_of_atoms": 0.333, "formation_energy_eV_per_atom": -0.874, "structure_is_from": "the Materials Project"}, {"formula": "Si", "share_of_atoms": 0.111}], "energy_above_that_mixture_meV_per_atom": -55}, "measured": ["Measured on ScSiAu (P-6m2): volume 17.42 Å³/atom (diffraction)."], "notes_on_the_results": {"notes": ["Another structure of this formula, a measured one (COD 1510292) in space group P-6m2, lies 3 meV per atom below the crystal, which counts as a tie, and has nearly the same volume.", "The relaxed crystal is itself among the listed phases, one built by analogy with a form of ScAuGe.", "No lower state came from starting with parallel spins.", "It has no gap, as the valence and conduction bands overlap, by at least 0.33 eV.", "With spin–orbit coupling it has no gap, as the valence and conduction bands overlap by at least 0.41 eV. Without it there is none, as they overlap by at least 0.33 eV. The two overlaps come from different k-points, so a change in them needn't all be the coupling's."]}, "run_times": {"relaxation_and_ground_state": ["The learned potential PET-MAD, first guess at the structure, which DFT may not use (6 atoms): 13 s on 4 vCPUs (AMD EPYC).", "Our DFT code, r²SCAN single point, 5 runs (6 atoms): from 7 s (320 k-points, light settings) to 15 s (1,152 k-points) on 4 vCPUs (AMD EPYC), summing to 57 s.", "Our DFT code, r²SCAN relaxation (6 atoms, 486 k-points, 6 steps): 19 s on 4 vCPUs (AMD EPYC).", "Our DFT code, r²SCAN single point with band energies, 2 runs (6 atoms, 486 k-points): 9 s (bands at 16 k-points) and 15 s (bands at 188 k-points) on 4 vCPUs (AMD EPYC).", "Our DFT code, r²SCAN single point with band energies (6 atoms, 486 k-points, bands at 504 k-points): 9 s on 16 vCPUs (AMD EPYC).", "Our DFT code, r²SCAN single point with density of states (6 atoms, 245 k-points, 1,960-point k-mesh for the density of states): 24 s on 4 vCPUs (AMD EPYC).", "Our DFT code, r²SCAN+SOC single point with density of states (6 atoms, 245 k-points, 1,960-point k-mesh for the density of states): 14 s on 16 vCPUs (AMD EPYC).", "Our DFT code, r²SCAN+SOC single point with band energies (6 atoms, 245 k-points, bands at 12 k-points): 17 s on 4 vCPUs (AMD EPYC).", "Together these used 16 vCPU-minutes."]}}